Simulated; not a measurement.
{"formula": "Ba3LaAl2O8", "space_group": "P2/c", "property": "band gap", "method": {"name": "HSE06, without phonons or spin–orbit coupling", "program": "dft", "known_error": "We have no test on such magnets, and in our tests on 44 magnetic insulators of 3d metals HSE06 missed the measured gap by 0.7 eV on average."}, "notes": ["Whether the gap is direct is judged in the zone of the magnetic cell, which is twice as large as the crystal's primitive cell and folds its bands.", "The remaining notes are on the crystal's structure and ground state.", "r²SCAN can choose the wrong magnetic order, or give one to a crystal that really has none."], "caution": "The crystal's structure or ground state is in some doubt; see the notes after the results.", "values": {"band_gap_eV": 2.48, "gap_type": "indirect", "least_direct_gap_eV": 2.55, "sizes_of_the_largest_moments_within_atomic_spheres_μB": {"O": 0.42}}, "structure": {"cell": {"a": 7.529, "b": 5.969, "c": 10.463, "beta": 94.73}, "sites": [["Ba", "2e", 0, 0.2185, 0.25], ["Ba", "4g", 0.3236, 0.2483, 0.5797], ["La", "2f", 0.5, 0.2524, 0.25], ["Al", "4g", 0.2222, 0.2515, 0.9131], ["O", "4g", 0.0057, 0.2067, 0.6369], ["O", "4g", 0.2583, 0.2564, 0.0817], ["O", "4g", 0.3119, 0.4995, 0.3556], ["O", "4g", 0.3447, 0.0251, 0.8565]], "relaxed_in": "r²SCAN", "starting_structure": "a calculated one from the Alexandria database"}, "ground_state": {"method": "r²SCAN", "program": "dft", "energy_above_hull_meV_per_atom": 87, "band_gap_eV": 1.42, "magnetic_order": "antiferromagnetic", "kind_of_order_is_decided_in_this_method": false}, "notes_on_the_results": {"notes": ["The remaining notes are on the crystal's structure and ground state.", "The crystal's relaxation began in space group P-3m1 with 14 atoms in the primitive cell, and didn't keep that symmetry.", "The magnetic order is undecided, since the lowest states are too close to rank with confidence.", "The gap depends on the order: in r²SCAN and on the same k-points, another state, with a net moment of 1.0 μB per formula unit, has a gap that is 0.11 eV narrower."]}, "run_times": {"this_property": ["HSE06 single point with band energies (56 atoms, 8 k-points, bands at 5 k-points, spin-polarised): 1.9 min on 32 vCPUs (Intel Xeon)."]}}